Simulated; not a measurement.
{"material": "amorphous Si₀.₆Y₀.₄O₁.₅₄N₀.₁₇ on 4H-SiC", "family": "amorphous insulators on GaN and silicon carbide", "design": {"channel": "4H-SiC", "host": "Si", "guest": "Y", "share": 0.4, "nitrogen": 0.1}, "what": "band alignment of amorphous Si₀.₆Y₀.₄O₁.₅₄N₀.₁₇ on 4H-SiC(0001)", "method": "The line-up is the mean of 10 stacks in r²SCAN, and the insulator's edges are the median of 6 vibrating cells in dielectric-dependent PBE0. All were quenched with the learned potential PET-MAD. The channel's edges are HSE06's, with spin–orbit coupling. The code is our DFT code, but for the channel's lattice and spin–orbit shift and the permittivity, which are VASP's. The interfaces are abrupt, with no interlayer. A stack has a gap if r²SCAN gives it over 0.3 eV at its one k-point. The others are averaged in, and the barriers are unsound if they are the majority. The optical permittivity is from r²SCAN in VASP.", "check_against_measurements": {"summary": "Barriers for holes were compared with 18 photoemission values from three groups, mostly of simple oxides on GaN. A change of insulator within one group's values was 0.63 eV off, against 1.03 eV for predicting no change, but among the metal oxides alone it was hardly better than predicting no change. Barriers for electrons failed the same check (1.6 eV off, no better than no change), and oxynitrides, the interface's own dipole and the other properties are unchecked.", "properties": {"barrier for holes": {"bar": "missed, with an error in a change of 0.63 eV, where 0.5 was allowed and predicting no change gives 1.03", "least_change_taken_as_resolved": "0.65 eV"}}, "failed": {"barrier for electrons": "an error in a change of 1.63 eV, against a bar of 0.50 and 1.60 for predicting no change"}}, "known_limit": "Against 12 measured cases on GaN and SiC, ten of this method's conduction edges were within about 0.8 eV, as often high as low. MgO's was about 3 eV too low, and that of an oxide of Al and Ti 1.5 eV too high. So a change in the barrier for electrons between insulators was no better than predicting none.", "caveats": ["By our own rule, a cell is partly crystallised if its cations' strongest Bragg peak is over half a perfect crystal's. Glassy ones have 0.15 to 0.4 of it, and some lie between.", "The hybrid's gaps of these glasses can miss those of real films by about 2 eV either way. Silica's is 9.9 eV against a measured 8.9 (Afanas'ev and Stesmans, 2000), and MgO's barriers on GaN are 2.3 eV for holes and 0.1 for electrons, against a measured 1.2 and 2.8 (Supardan and colleagues, 2019)."], "against_photoemission": "This very pair wasn't compared. In the check's SiO₂ on 4H-SiC, the insulator's conduction edge over the channel's valence edge is 0.13 eV above one group's measured value, and the barrier for holes is 0.88 eV above one group's measured value. Nitrogen moves the valence edge, and this design may miss by another amount.", "percent_of_stacks_with_a_gap": 100.0, "channel_gap_ev": 3.137, "values": {"electron_barrier_ev": 1.613, "hole_barrier_ev": 2.092, "insulator_gap_ev": 6.842, "density_g_cm3": 3.484, "optical_permittivity": 2.921}, "standard_errors_of_sampling": {"electron_barrier_ev": 0.167, "hole_barrier_ev": 0.172, "insulator_gap_ev": 0.057, "density_g_cm3": 0.047, "optical_permittivity": 0.033}, "partly_crystallised_but_counted_with_the_rest": {"stacks": "0 of 10", "cells_of_the_glass": "0 of 6"}, "definitions": "The barrier for holes is the channel's valence edge less the insulator's, and that for electrons is the insulator's conduction edge less the channel's. By our own rule, the glass's valence edge passes over one filled level for every 20 anions, which in oxides usually puts it 0.2 to 0.7 eV under the highest, and with nitrogen can put it further. Its conduction edge passes over up to as many empty levels that are spread over fewer than ten atoms.", "run_times": ["r²SCAN and HSE06 on the channel's crystal in our DFT code (8 atoms): 8 s on 16 vCPUs (Intel Xeon).", "melt, quench and vibrations of the glass with PET-MAD, 6 runs (109 atoms): 1,923 to 4,652 s each on 4 vCPUs (AMD EPYC).", "r²SCAN relaxation of the glass in our DFT code, 6 runs (109 atoms): 134 to 422 s each on 16 vCPUs (AMD EPYC, Intel Xeon).", "levels of the glass in our DFT code, once with HSE06 and twice with dielectric-dependent PBE0, 6 runs (109 atoms): 212 to 875 s each on 16 vCPUs (AMD EPYC, Intel Xeon).", "melt and quench of the insulator on the channel with PET-MAD, 10 runs (288 atoms): 916 to 1,949 s each on 16 vCPUs (AMD EPYC, Intel Xeon).", "r²SCAN relaxation of the stack in our DFT code, 10 runs (384 atoms): 210 to 417 s each on 16 vCPUs (AMD EPYC, Intel Xeon)."]}